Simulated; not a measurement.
{"formula": "C4H6MnO5", "space_group": "Pna2_1", "property": "orbital make-up of the electronic states", "method": {"name": "r²SCAN+U+rVV10 (U = 1.7 eV on Mn), with Löwdin's projections of the states", "program": "our DFT code", "known_error": "In our tests on eleven compounds of Cr to Ni, VASP's U, which acts on other orbitals than our DFT code's, gave the d states 1 to 9 points more of the valence edge, in one made the lowest empty state another band's, and moved the d states' centre up by up to 0.4 eV and the anion's p down by up to 0.6 in the five where those were compared, while another choice of orbitals often changes a share by 10 to 60% of itself."}, "notes": ["Our DFT code projects the states on free atoms' orbitals, made orthogonal by Löwdin's method, and our own script averages over energy, so counts and shares are approximate.", "A shell's centre is the mean energy of the middle 80% of its filled states, over all its element's atoms, and its marks are the means around their 10% and 90% points. Its count includes its share of the bonds, so a formally empty shell has one too.", "What a shell has below the lowest energy that is counted, as in the 2s bands of N, O and F, is left out, so its count can be short.", "Energies are from the valence-band top, and states are counted down to −12 eV. A shell may have gaps between its marks, so its centre is a mean and needn't be a level. Weight in a distant band can pull a mark far out, and the centre too.", "The U lowers the filled states of the shell that it acts on and raises the empty ones, so these figures depend on its size.", "The shares of the highest filled and the lowest empty state are means over any states that are degenerate with them. Those within 0.3 eV can differ, since a flatter band nearby can outweigh that state.", "The rest of the states lies in shells that aren't named, such as most elements' outer s, or in no orbital, as between the atoms. Most metals' empty p shells aren't projected on, so their neighbours' counts and shares take in part of that weight.", "The remaining notes are on the crystal's structure and ground state.", "In our tests on oxides of divalent Mn or Ni, the gap in r²SCAN with a U was mostly too narrow, by up to 1.8 eV.", "r²SCAN+U+rVV10 can choose the wrong magnetic order, or give one to a crystal that really has none."], "structure": {"cell": {"a": 8.054, "b": 8.24, "c": 9.45}, "sites": [["Mn", "4a", 0.2172, 0.2177, 0], ["H", "4a", -0.0042, 0.3563, 0.2389], ["H", "4a", 0.0302, 0.7528, 0.9839], ["H", "4a", 0.0027, 0.0441, 0.1573], ["H", "4a", 0.1566, 0.1815, 0.405], ["H", "4a", 0.1606, 0.3404, 0.5316], ["H", "4a", 0.1818, -0.0011, 0.2177], ["C", "4a", 0.0345, 0.4484, 0.8824], ["C", "4a", 0.0668, 0.4128, 0.3239], ["C", "4a", 0.0902, 0.2876, 0.4443], ["C", "4a", 0.2375, 0.4595, 0.2661], ["O", "4a", 0.029, 0.6507, 0.4713], ["O", "4a", 0.1205, 0.032, 0.1329], ["O", "4a", 0.1794, 0.0715, 0.82], ["O", "4a", 0.1855, 0.4354, 0.8515], ["O", "4a", 0.2052, 0.8752, 0.6648]], "relaxed_in": "r²SCAN+U+rVV10 (U = 1.7 eV on Mn)", "starting_structure": "a measured one from the Crystallography Open Database"}, "values": {"filled_shells": {"Mn 3d": {"electrons_per_atom": 5.2, "centre_eV": -2.12, "lower_mark_eV": -4.8, "upper_mark_eV": -0.3}, "H 1s": {"electrons_per_atom": 0.5, "centre_eV": -5.75, "lower_mark_eV": -8.9, "upper_mark_eV": -3.4}, "C 2p": {"electrons_per_atom": 2.3, "centre_eV": -5.83, "lower_mark_eV": -8.8, "upper_mark_eV": -3.1}, "O 2p": {"electrons_per_atom": 4.8, "centre_eV": -4.61, "lower_mark_eV": -8.5, "upper_mark_eV": -1.8}}, "shares_within_0.3_eV_of_the_valence_band_top_percent": {"Mn 3d": 54, "O 2p": 39, "C 2p": 2, "the rest": 4}, "shares_within_0.3_eV_of_the_conduction_band_bottom_percent": {"C 2p": 51, "O 2p": 29, "Mn 3d": 8, "H 1s": 3, "the rest": 9}, "shares_of_the_highest_filled_state_percent": {"Mn 3d": 53, "O 2p": 41, "C 2p": 2, "the rest": 4}, "shares_of_the_lowest_empty_state_percent": {"C 2p": 51, "O 2p": 28, "Mn 3d": 6, "H 1s": 4, "the rest": 10}}, "ground_state": {"method": "r²SCAN+U+rVV10", "program": "our DFT code", "energy_above_hull_meV_per_atom": 92, "magnetic_order": "antiferromagnetic"}, "run_times": {"this_property": ["Our DFT code, r²SCAN+U+rVV10 single point with density of states (64 atoms, 3×3×3 k-mesh, 294-point k-mesh for the density of states, spin-polarised): 13 min on 16 vCPUs (AMD EPYC)."]}}